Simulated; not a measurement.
{"formula": "BaB4O6F2", "space_group": "Cc", "property": "orbital make-up of the electronic states", "method": {"name": "r²SCAN, with Löwdin's projections of the states", "program": "our DFT code", "known_error": "In our tests on 61 crystals, our DFT code and VASP agreed within 0.05 eV on a centre and 1 point on a share nine times in ten, but another choice of orbitals often changes a share by 10 to 60% of itself, and typically moves a centre by 0.1 eV, or by 0.3 for an early metal's d and 0.7 for a metal's p."}, "notes": ["Our DFT code projects the states on free atoms' orbitals, made orthogonal by Löwdin's method, and our own script averages over energy, so counts and shares are approximate.", "A shell's centre is the mean energy of the middle 80% of its filled states, over all its element's atoms, and its marks are the means around their 10% and 90% points. Its count includes its share of the bonds, so a formally empty shell has one too.", "What a shell has below the lowest energy that is counted, as in the 2s bands of N, O and F, is left out, so its count can be short.", "Energies are from the valence-band top, and states are counted down to −12 eV, or −17 for Ba 5p. A shell may have gaps between its marks, so its centre is a mean and needn't be a level. Weight in a distant band can pull a mark far out, and the centre too.", "The shares of the highest filled and the lowest empty state are means over any states that are degenerate with them. Those within 0.3 eV can differ, since a flatter band nearby can outweigh that state.", "The empty d shell of Ba is projected on for the shares, and not for the counts.", "The d shell of Ba is wide enough to take in part of the neighbours' states, so its weight in the filled states can be too high.", "These states are calculated without spin–orbit coupling, which would split Ba 5p.", "The remaining notes are on the crystal's structure and ground state.", "The gap in r²SCAN is typically 20 to 30% too narrow, by our tests."], "caution": "Some of these results are doubtful; see the notes after them.", "values": {"filled_shells": {"Ba 5p": {"electrons_per_atom": 6.0, "centre_eV": -9.88, "lower_mark_eV": -10.0, "upper_mark_eV": -8.1}, "B 2p": {"electrons_per_atom": 1.0, "centre_eV": -5.01, "lower_mark_eV": -7.6, "upper_mark_eV": -2.2}, "O 2p": {"electrons_per_atom": 5.0, "centre_eV": -2.89, "lower_mark_eV": -7.4, "upper_mark_eV": -0.5}, "F 2p": {"electrons_per_atom": 5.6, "centre_eV": -3.28, "lower_mark_eV": -5.8, "upper_mark_eV": -1.4}}, "shares_within_0.3_eV_of_the_valence_band_top_percent": {"O 2p": 86, "F 2p": 11, "B 2p": 1, "Ba 5d": 1, "the rest": 1}, "shares_within_0.3_eV_of_the_conduction_band_bottom_percent": {"Ba 5d": 8, "B 2p": 2, "O 2p": 1, "the rest": 88}, "shares_of_the_highest_filled_state_percent": {"O 2p": 87, "F 2p": 11, "B 2p": 1, "the rest": 1}, "shares_of_the_lowest_empty_state_percent": {"Ba 5d": 6, "B 2p": 1, "O 2p": 1, "the rest": 93}}, "structure": {"cell": {"a": 6.618, "b": 11.515, "c": 10.223, "beta": 98.55}, "sites": [["Ba", "4a", 0, 0.1942, 0], ["B", "4a", 0.0179, 0.4772, 0.5746], ["B", "4a", 0.0717, 0.265, 0.6437], ["B", "4a", 0.1705, 0.0656, 0.5904], ["B", "4a", 0.3251, 0.3953, 0.1388], ["O", "4a", -0.0206, -0.0259, 0.0989], ["O", "4a", 0.116, 0.3734, 0.5812], ["O", "4a", 0.1188, 0.4204, 0.0747], ["O", "4a", 0.2222, 0.179, 0.6064], ["O", "4a", 0.305, 0.0206, 0.0624], ["O", "4a", 0.3669, 0.2756, 0.1137], ["F", "4a", 0.1239, 0.2812, 0.7858], ["F", "4a", 0.3302, 0.4136, 0.2806]], "relaxed_in": "r²SCAN", "starting_structure": "a calculated one from the Open Quantum Materials Database"}, "ground_state": {"method": "r²SCAN", "program": "our DFT code", "energy_above_hull_meV_per_atom": 27, "magnetic_order": "none"}, "notes_on_the_results": {"notes": ["The highest energy at which Ba 5p holds most of the states is −9.78 eV, and the next band begins 1.00 eV above that.", "The rest of the states lies in shells that aren't named, such as most elements' outer s, or in no orbital, as between the atoms. At the conduction-band bottom it is so large that the named shells are a poor description. Most metals' empty p shells aren't projected on, so their neighbours' counts and shares take in part of that weight.", "The remaining notes are on the crystal's structure and ground state.", "The crystal's relaxation moved far from the starting structure.", "The crystal lies 27 meV per atom above another structure of this formula, one from OQMD in space group P2_1/c."]}, "run_times": {"this_property": ["Our DFT code, r²SCAN single point with density of states, 2 runs (26 atoms, 75 k-points, 600-point k-mesh for the density of states): 94 s each on 16 vCPUs (AMD EPYC).", "Of these, the runs added for the analysis of the shells (methods run: r²SCAN) used 25 vCPU-minutes.", "Of these, the runs added for the analysis of the band edges (methods run: r²SCAN) used 25 vCPU-minutes.", "A calculation may also rest on runs that weren't added for it."]}}